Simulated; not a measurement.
{"material": "amorphous SiO₂/largely crystalline HfO₂ with an oxide layer of 75% Dy and 25% Ba", "family": "dipole layers between amorphous silica and largely crystalline hafnia", "design": {"dopant": "Dy", "codopant": "Ba", "share": 25}, "added_cations_1e14_per_cm2": {"Ba": 1.81, "Dy": 5.44}, "method": "Learned potentials made this structure. NEP89 quenched the two films, and PET-MAD relaxed them, and then, with every mass set to 25 u, melted the middle of the stack at 5000 K, held it at 3200 K for 4.5 ps, cooled it to 1400 K in 9 ps and then to 100 K, and relaxed it. r²SCAN in our DFT code at 500 eV (PAW, Γ point, dipole correction) then relaxed it for up to 12 steps, towards 0.12 eV/Å. Atoms tagged 0 stayed where the potentials put them, and those tagged 2 moved as one body. The undoped stacks' and crystalline oxides' values were calculated beforehand in our DFT code, with the same PAW files. A threshold shift is the vacuum step of a blank, which is the same stack with a layer of HfO₂, less this stack's. The learned potential is poor for open 4f shells, so it melted Y in place of Dy, and only the DFT relaxation tells the two apart. There Dy is trivalent, with its 4f electrons held in the core, so their levels are left out of the gap.", "check_against_measurements": "This method missed its check: for six elements, differences between mean shifts were 0.32 V off, where 0.25 was allowed and predicting no change gives 0.44. That supports a large change's direction, and not its size. The other quantities are unchecked. No measured shift was compared for Ba. Measured with Dy alone, in other stacks: about −0.25 V from a 1 nm cap, of which an unknown share reached the interface (Van Elshocht et al., Journal of Vacuum Science and Technology B 27, 209, 2009).", "limits": "There is no silicon channel, gate metal or fixed charge, and the layer was put at the interface by hand. The potentials have no explicit long-range electrostatics. PET-MAD's energies favour large dipoles more than r²SCAN's do, so it probably exaggerates differences between layers. The slab's free faces can set its gap. The melt's height is fixed by an assumed volume for each oxide, which the added thickness mostly repeats.", "note": "This is one small glass. Its step scatters from glass to glass by 0.6 to 1.2 V, depending on the layer, so only the mean of many is a prediction. A state's shares are as our DFT code divides it among the atoms, and another division would give other shares.", "caution": "Some of these results are doubtful; see the notes after them.", "zero_of_the_shifts": "The blank only adds HfO₂ to HfO₂, which should shift nothing, yet its vacuum step lies 0.26 ± 0.05 V from that of the stack with no layer, for an unknown cause. So the zero of these shifts is unsure by about that much, and those from the blank were mostly more negative than the measured ones.", "threshold_shift_of_all_cells_V": {"mean": -0.667, "standard_error": 0.075, "cells": 128, "mean_from_the_stack_with_no_layer": -0.402}, "r2SCAN": {"vacuum_step_hafnia_less_silica_eV": -1.476, "slab_gap_eV": 3.92, "highest_filled_state_shares": {"O": 0.94, "Si": 0.0, "Hf": 0.01, "Dy": 0.04, "Ba": 0.0}, "lowest_empty_state_shares": {"O": 0.39, "Si": 0.0, "Hf": 0.61, "Dy": 0.0, "Ba": 0.0}, "threshold_shift_V": 0.386, "largest_force_left_eV_per_angstrom": 0.519, "dopants": {"Ba": {"effective_coordination_number": 4.15, "oxygen_bond_angstrom": 2.611, "share_of_its_oxygens_on_Si": 0.22, "share_of_its_oxygens_on_Hf": 0.67}, "Dy": {"effective_coordination_number": 4.99, "oxygen_bond_angstrom": 2.247, "share_of_its_oxygens_on_Si": 0.3, "share_of_its_oxygens_on_Hf": 0.57}}, "Si_O_Si_bridges": 45, "oxygens_on_one_Si": 6, "O_O_bonds": 0}, "structure_from_the_learned_potentials": {"cell_angstrom": [10.5, 10.5, 30.0], "elements": "O O O Si O O Si Si O O O O O O Si O O Si Si O O O Si O O Si Si Si Si O O O Si Si O O O O O O O O O Si O Si O O O O O O Si Si Si O Si O Si O Si O O Si O Si Si O O O O O O O Hf Hf O O O Hf O O O Hf O Hf Hf O O O O Hf O Hf O O Hf O Hf O Hf O O Hf O Hf O O O O O O Hf O O O O Hf Hf Hf O O O O O Hf O Hf O O O Hf Hf Hf O O Hf O Hf O O O O O Dy O O Dy Dy O O O Dy Dy O Ba O O O Dy Ba O O", "tags": "0101010001001100011110011111000000101000011100110011001110000000111100112121111221111222211111112111122221221222211122112221111212112112212211211111111111111111111", "positions_angstrom": [[1.491, 1.993, 9.066], [2.182, 4.427, 10.282], [9.067, 2.102, 5.56], [5.162, 9.247, 11.632], [9.126, 8.83, 7.717], [3.184, 5.958, 12.402], [10.117, 4.784, 8.441], [3.852, 3.66, 6.729], [1.049, 8.034, 7.784], [5.309, 8.554, 10.186], [8.272, 7.332, 5.717], [5.706, 0.946, 8.287], [7.372, 2.218, 9.911], [0.3, 10.118, 9.376], [5.2, 6.271, 7.343], [8.322, 10.027, 5.522], [3.523, 3.583, 8.289], [0.664, 1.024, 10.097], [1.992, 4.973, 11.785], [1.611, 3.896, 12.858], [8.851, 6.17, 12.047], [2.605, 4.09, 5.816], [10.39, 8.672, 8.72], [1.625, 0.681, 11.45], [8.162, 3.692, 11.923], [8.376, 2.298, 11.185], [7.93, 10.092, 11.689], [8.482, 4.862, 13.013], [1.323, 4.971, 6.191], [8.034, 4.657, 5.913], [4.728, 7.453, 6.337], [4.507, 6.543, 8.791], [7.152, 0.854, 9.038], [3.943, 8.838, 6.633], [2.83, 7.83, 10.529], [4.949, 4.838, 6.639], [9.917, 4.935, 10.011], [9.481, 3.463, 7.737], [6.614, 1.457, 5.841], [8.233, 0.871, 7.819], [0.058, 4.29, 5.451], [7.529, 10.164, 10.083], [3.261, 1.362, 13.487], [4.015, 7.937, 9.427], [1.112, 4.947, 7.819], [1.286, 8.006, 6.172], [9.882, 1.841, 10.687], [3.509, 2.341, 10.773], [4.82, 10.1, 6.206], [6.773, 6.34, 7.604], [7.944, 1.135, 12.255], [10.011, 7.64, 9.946], [9.26, 3.594, 6.12], [5.319, 1.043, 6.696], [2.688, 3.069, 9.566], [4.322, 0.086, 11.47], [3.211, 1.202, 11.907], [9.29, 6.03, 7.802], [9.034, 8.709, 6.093], [0.013, 8.662, 5.443], [8.076, 6.075, 6.72], [2.578, 8.879, 5.783], [1.52, 6.485, 5.694], [8.101, 0.973, 6.196], [4.364, 8.215, 12.61], [2.903, 7.554, 12.153], [9.986, 6.323, 10.894], [0.886, 6.19, 11.675], [3.565, 8.89, 8.212], [4.25, 2.17, 6.3], [6.613, 9.363, 12.363], [9.305, 9.416, 12.072], [6.918, 5.398, 23.85], [0.11, 5.69, 18.622], [4.205, 5.636, 23.95], [4.589, 9.109, 20.128], [9.994, 10.085, 15.069], [2.417, 6.639, 20.938], [2.736, 5.644, 18.448], [4.322, 1.733, 23.99], [8.229, 0.284, 23.992], [7.677, 7.228, 16.523], [5.062, 3.447, 20.438], [8.748, 8.93, 20.002], [0.552, 8.552, 17.945], [6.987, 7.326, 23.164], [1.423, 3.592, 22.381], [5.284, 7.348, 24.383], [0.003, 3.516, 23.969], [10.366, 6.579, 15.515], [5.037, 7.204, 20.089], [0.83, 3.74, 18.285], [3.022, 3.974, 15.62], [3.56, 2.201, 19.834], [8.259, 1.428, 21.645], [8.351, 9.682, 18.012], [9.58, 9.106, 23.785], [2.828, 8.777, 19.232], [3.971, 5.454, 20.282], [7.941, 7.114, 19.407], [9.432, 1.682, 19.954], [8.046, 8.084, 24.557], [8.332, 6.209, 22.019], [9.196, 5.135, 23.544], [5.713, 1.982, 22.557], [6.608, 3.576, 18.897], [2.736, 2.142, 22.908], [4.916, 5.423, 22.135], [5.586, 8.804, 18.148], [2.351, 5.048, 23.387], [3.0, 0.025, 24.149], [8.505, 9.039, 22.075], [6.407, 3.904, 22.402], [7.502, 4.187, 20.714], [3.43, 9.551, 21.832], [2.487, 3.877, 20.679], [10.279, 6.795, 24.03], [4.195, 8.962, 23.619], [6.338, 6.956, 18.094], [6.517, 0.108, 18.126], [4.653, 3.683, 24.464], [5.513, 0.043, 24.11], [8.04, 3.323, 23.448], [6.907, 9.966, 20.294], [10.332, 7.427, 20.499], [9.157, 5.581, 20.156], [2.677, 0.464, 16.612], [9.407, 1.828, 23.327], [5.303, 3.14, 17.309], [0.228, 0.378, 23.937], [5.359, 5.245, 18.769], [4.044, 4.731, 17.112], [6.849, 0.143, 22.484], [1.413, 7.212, 19.165], [7.712, 1.843, 18.74], [2.899, 7.376, 23.845], [1.709, 0.246, 22.416], [2.235, 0.896, 20.444], [1.315, 6.853, 22.638], [5.82, 8.797, 22.216], [0.296, 1.887, 21.818], [0.058, 5.142, 21.935], [0.857, 8.822, 22.753], [6.115, 0.69, 16.301], [1.129, 4.805, 14.755], [0.041, 3.858, 16.486], [7.353, 5.348, 14.061], [0.525, 9.914, 13.217], [4.018, 1.665, 15.717], [0.114, 1.762, 18.226], [10.181, 10.33, 20.076], [9.574, 4.252, 14.054], [9.584, 8.437, 16.418], [1.589, 10.472, 18.354], [4.784, 0.657, 19.277], [6.025, 7.436, 14.478], [5.062, 6.3, 16.493], [7.88, 4.815, 18.047], [1.832, 8.3, 13.055], [8.717, 5.304, 16.001], [8.932, 1.636, 16.035], [9.998, 3.624, 19.854], [2.731, 2.918, 18.203]]}, "structure_after_r2SCAN": {"cell_angstrom": [10.5, 10.5, 30.0], "elements": "O O O Si O O Si Si O O O O O O Si O O Si Si O O O Si O O Si Si Si Si O O O Si Si O O O O O O O O O Si O Si O O O O O O Si Si Si O Si O Si O Si O O Si O Si Si O O O O O O O Hf Hf O O O Hf O O O Hf O Hf Hf O O O O Hf O Hf O O Hf O Hf O Hf O O Hf O Hf O O O O O O Hf O O O O Hf Hf Hf O O O O O Hf O Hf O O O Hf Hf Hf O O Hf O Hf O O O O O Dy O O Dy Dy O O O Dy Dy O Ba O O O Dy Ba O O", "tags": "0101010001001100011110011111000000101000011100110011001110000000111100112121111221111222211111112111122221221222211122112221111212112112212211211111111111111111111", "positions_angstrom": [[1.491, 1.993, 9.066], [2.241, 4.532, 10.211], [9.067, 2.102, 5.56], [5.251, 9.345, 11.597], [9.126, 8.83, 7.717], [3.212, 6.066, 12.362], [10.117, 4.784, 8.441], [3.852, 3.66, 6.729], [1.049, 8.034, 7.784], [5.328, 8.593, 10.17], [8.272, 7.332, 5.717], [5.706, 0.946, 8.287], [7.333, 2.244, 9.841], [0.276, 10.14, 9.28], [5.2, 6.271, 7.343], [8.322, 10.027, 5.522], [3.523, 3.583, 8.289], [0.642, 0.997, 10.055], [2.034, 5.055, 11.718], [1.637, 3.91, 12.706], [8.839, 6.195, 12.031], [2.605, 4.09, 5.816], [10.39, 8.672, 8.72], [1.654, 0.572, 11.303], [8.126, 3.769, 11.65], [8.357, 2.307, 11.089], [8.052, 10.161, 11.74], [8.432, 4.796, 12.843], [1.323, 4.971, 6.191], [8.034, 4.657, 5.913], [4.728, 7.453, 6.337], [4.507, 6.543, 8.791], [7.152, 0.854, 9.038], [3.943, 8.838, 6.633], [2.818, 7.876, 10.488], [4.949, 4.838, 6.639], [9.969, 4.974, 10.011], [9.481, 3.463, 7.737], [6.614, 1.457, 5.841], [8.233, 0.871, 7.819], [0.058, 4.29, 5.451], [7.599, 10.214, 10.119], [2.95, 1.127, 13.361], [4.034, 7.95, 9.423], [1.112, 4.947, 7.819], [1.286, 8.006, 6.172], [9.866, 1.836, 10.624], [3.45, 2.395, 10.784], [4.82, 10.1, 6.206], [6.773, 6.34, 7.604], [7.894, 1.234, 12.238], [10.002, 7.68, 9.964], [9.26, 3.594, 6.12], [5.319, 1.043, 6.696], [2.654, 3.107, 9.552], [4.507, 0.256, 11.438], [3.173, 1.146, 11.776], [9.29, 6.03, 7.802], [9.034, 8.709, 6.093], [0.013, 8.662, 5.443], [8.076, 6.075, 6.72], [2.578, 8.879, 5.783], [1.52, 6.485, 5.694], [8.101, 0.973, 6.196], [4.307, 8.405, 12.538], [2.868, 7.67, 12.118], [9.997, 6.361, 10.897], [0.898, 6.25, 11.683], [3.565, 8.89, 8.212], [4.25, 2.17, 6.3], [6.704, 9.368, 12.345], [9.479, 9.673, 12.185], [6.497, 5.117, 23.417], [-0.278, 5.418, 18.228], [3.785, 5.354, 23.517], [4.149, 8.844, 19.686], [9.759, 10.092, 15.032], [2.003, 6.346, 20.491], [2.333, 5.262, 18.014], [3.902, 1.452, 23.556], [7.809, 0.003, 23.559], [7.335, 6.956, 16.195], [4.646, 3.172, 20.034], [8.368, 8.655, 19.584], [0.082, 8.321, 17.6], [6.567, 7.045, 22.73], [1.003, 3.31, 21.948], [4.864, 7.067, 23.95], [-0.417, 3.235, 23.536], [10.132, 6.443, 15.289], [4.582, 6.936, 19.644], [0.597, 3.492, 18.039], [2.8, 3.664, 15.255], [3.168, 1.872, 19.471], [7.848, 1.148, 21.212], [7.94, 9.394, 17.612], [9.16, 8.825, 23.352], [2.416, 8.521, 18.742], [3.571, 5.179, 19.858], [7.533, 6.841, 19.027], [9.07, 1.421, 19.553], [7.626, 7.803, 24.123], [7.912, 5.928, 21.586], [8.775, 4.854, 23.111], [5.292, 1.701, 22.123], [6.262, 3.297, 18.524], [2.316, 1.861, 22.475], [4.496, 5.142, 21.702], [5.185, 8.543, 17.743], [1.931, 4.767, 22.954], [2.58, -0.256, 23.716], [8.084, 8.758, 21.642], [5.987, 3.623, 21.969], [7.121, 3.887, 20.329], [3.001, 9.26, 21.397], [1.987, 3.564, 20.148], [9.858, 6.514, 23.596], [3.775, 8.681, 23.186], [5.95, 6.726, 17.709], [6.145, -0.161, 17.724], [4.232, 3.402, 24.031], [5.093, -0.238, 23.677], [7.62, 3.042, 23.015], [6.491, 9.694, 19.869], [9.943, 7.162, 20.095], [8.75, 5.287, 19.746], [2.027, 0.086, 15.856], [8.987, 1.546, 22.893], [5.062, 2.894, 16.887], [-0.192, 0.097, 23.504], [5.03, 4.975, 18.4], [3.777, 4.446, 16.726], [6.429, -0.138, 22.051], [0.985, 6.96, 18.744], [7.346, 1.562, 18.324], [2.478, 7.095, 23.412], [1.289, -0.035, 21.983], [1.814, 0.581, 20.001], [0.895, 6.572, 22.205], [5.4, 8.516, 21.783], [-0.111, 1.607, 21.391], [-0.352, 4.869, 21.512], [0.437, 8.541, 22.319], [5.617, 0.396, 15.938], [0.96, 4.737, 14.574], [-0.103, 3.666, 16.206], [7.252, 5.087, 13.897], [0.831, 10.192, 13.556], [3.614, 1.419, 15.497], [-0.195, 1.546, 17.868], [9.791, 10.065, 19.65], [9.51, 4.095, 13.823], [9.171, 8.292, 16.028], [1.161, 10.22, 17.83], [4.371, 0.374, 18.82], [5.778, 7.027, 14.114], [4.695, 6.064, 16.121], [7.602, 4.494, 17.745], [1.8, 8.401, 13.016], [8.566, 5.111, 15.82], [8.6, 1.597, 15.66], [9.637, 3.358, 19.488], [2.48, 2.465, 17.731]]}, "notes_on_the_results": {"known_limit": "Where our DFT code holds a lanthanide's 4f shell in the core, it uses pslibrary's PAW files with an added f projector. That projector was set by agreement with VASP, so a repeat in VASP isn't wholly independent. "}, "run_times": ["melt and quench of 2 cells with the learned potential PET-MAD, 64 runs (163 atoms): 2,041 to 4,757 s each on 4 vCPUs (AMD EPYC, Intel Xeon).", "r²SCAN relaxation in our DFT code, 128 runs (163 atoms): 119 to 1,450 s each on 16 vCPUs (AMD EPYC, Intel Xeon).", "HSE06 single point in our DFT code, 4 runs (163 atoms): 458 to 1,595 s each on 16 vCPUs (AMD EPYC, Intel Xeon)."]}